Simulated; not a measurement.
{"formula": "KTl4Cl5", "space_group": "Immm", "property": "effective masses", "method": {"name": "r²SCAN+rVV10 without spin–orbit coupling or phonons, as the bare bands' conductivity masses, averaged over each edge's carriers at 300 K", "program": "The DFT code and BoltzTraP2 26.3.1", "known_error": "Without spin–orbit coupling, masses in compounds of Tl, Pb, Bi, Po or At can be far off, and in our tests on two lead chalcogenides were about four times the measured ones or more."}, "notes": ["A carrier's mass is the harmonic mean over directions.", "The distance to the next band is the least at one k-point, among the states within 0.1 eV of the edge.", "Spin–orbit coupling on its heavy atoms can change the masses markedly.", "Coordinates of k are in the reciprocal axes of the conventional cell.", "The remaining notes are on the crystal's structure and ground state.", "Without spin–orbit coupling, the gap in r²SCAN+rVV10 of a halide of Tl or Pb is typically about 10% too narrow.", "With spin–orbit coupling a gap in r²SCAN+rVV10 is usually too narrow, so it needn't be nearer the real one than the gap without."], "structure": {"cell": {"a": 4.456, "b": 6.331, "c": 22.552}, "sites": [["K", "2a", 0, 0, 0], ["Tl", "4i", 0, 0, 0.1979], ["Tl", "4i", 0, 0, 0.3996], ["Cl", "2d", 0.5, 0, 0.5], ["Cl", "4j", 0.5, 0, 0.0951], ["Cl", "4j", 0.5, 0, 0.2977]], "relaxed_in": "r²SCAN+rVV10", "starting_structure": "a calculated one from the Alexandria database"}, "values": {"electron_mass_mₑ": 0.56, "electron_masses_by_direction_mₑ": {"along a": 0.4, "along b": 0.42, "along c": 1.8}, "electron_density_of_states_mass_mₑ": 0.92, "effective_density_of_conduction_states_at_300_K_per_cm3": 2.2e+19, "conduction_bottom_at": "zone-boundary point k = (0.5, 0.5, 0)", "distance_to_the_next_conduction_band_eV": 0.2, "hole_mass_mₑ": 0.81, "hole_masses_by_direction_mₑ": {"along b": 0.45, "along a": 0.77, "along c": 6.0}, "hole_density_of_states_mass_mₑ": 1.5, "effective_density_of_valence_states_at_300_K_per_cm3": 4.7e+19, "valence_top_at": "near k = (0, 0.5, 0)", "distance_to_the_next_valence_band_eV": 0.21}, "ground_state": {"method": "r²SCAN+rVV10", "program": "dft", "energy_above_hull_meV_per_atom": 31, "magnetic_order": "none"}, "run_times": {"this_property": ["r²SCAN+rVV10 single point with band energies (10 atoms, 25 k-points, bands at 40 k-points): 9 s on 4 vCPUs (AMD EPYC).", "r²SCAN+rVV10 single point with band energies, 5 runs (10 atoms, 25 k-points): from 7 s (bands at 221 k-points) to 28 s (bands at 126 k-points) on 16 vCPUs, summing to 70 s.", "BoltzTraP2, band interpolation and Boltzmann transport (10 atoms, 5 bands, 619 irreducible k-points): 15 s on 4 vCPUs (AMD EPYC).", "Together these used 20 vCPU-minutes."]}}